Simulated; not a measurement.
{"formula": "Sc2CrMn3", "space_group": "C2", "property": "altermagnetism and spin splitting", "method": {"name": "r²SCAN", "program": "dft", "known_error": "Its classing of a given order agreed with a second analysis for all 137 antiferromagnets in our tests, so it is as sure as the calculated order and structure."}, "notes": ["The remaining notes are on the crystal's structure and ground state.", "r²SCAN puts the magnetic metals Cr, Fe and Co too low in energy beside many of their compounds, so one that has been made can seem unstable, most of all where that element is among its competing phases.", "A non-collinear magnetic order, of which none was calculated, may be lower.", "r²SCAN can give a metal moments that are too large, or that the real one lacks, and can choose the wrong order.", "r²SCAN's large moments on Mn made several metals' volumes over 5% too large in our tests."], "values": {"is_altermagnet": false, "largest_spin_moment_within_a_sphere_μB": 3.58}, "structure": {"cell": {"a": 9.231, "b": 5.268, "c": 5.281, "beta": 124.8}, "sites": [["Sc", "4c", 0.1254, 0, 0.8724], ["Cr", "2a", 0, 0.4747, 0], ["Mn", "2b", 0, 0.5113, 0.5], ["Mn", "4c", 0.2468, 0.245, 0.4779]], "relaxed_in": "r²SCAN", "starting_structure": "a calculated one from the Alexandria database"}, "ground_state": {"method": "r²SCAN", "program": "dft", "energy_above_hull_meV_per_atom": 18, "magnetic_order": "antiferromagnetic"}, "notes_on_the_results": {"notes": ["In the calculated order, spins are opposed in all of the Cr–Mn2 pairs at 2.54 Å and in all of the Mn1–Mn2 pairs at 2.58 Å. An element's sites are numbered as they come in the structure. The real crystal's pattern can be another.", "It isn't an altermagnet, since a translation takes one spin's atoms to the other's, which makes the two spins' bands the same at every k-point. None of the orders that were searched is one.", "The remaining notes are on the crystal's structure and ground state.", "The crystal's relaxation began in space group R-3m with 6 atoms in the primitive cell, and didn't keep that symmetry."]}}